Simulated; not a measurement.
{"property": "formation energy and charge levels of a defect in a 2D semiconductor or insulator", "host": "monolayer MoTe₂ (2H)", "formula": "MoTe2", "defect": "W on a site of Mo beside an adatom of H", "symbol": "W_Mo–H_ad", "series": ["Atoms on a site of Mo, beside an adatom of H, in monolayer MoTe₂, with what is put in changing", "Monolayers with W on the site of a cation beside H as an adatom, with the host changing"], "method": "Plane-wave PAW DFT in our DFT code, on a free-standing monolayer that repeats only in its plane, with no symmetry and no vibrations. r²SCAN+rVV10 made 117 rough relaxations in a cell of 36 sites at one k-point, from different sites, remade bonds, random moves and net spins, and from the lowest neutral shapes among 120 relaxations in the learned potential PET-MAD and in another. r²SCAN+rVV10 relaxed the lowest few at each charge in the main cell of 108 sites at Γ, and HSE06, which has no dispersion here, relaxed the lowest few of those, and each charge's shape at the next. r²SCAN+rVV10 also tried HSE06's lowest. rev-vdW-DF2 relaxed only r²SCAN+rVV10's lowest, or failing that HSE06's. Each of these three functionals has its own lattice, which is held. Forces were brought under 0.025 eV/Å. The charges from −2 to +2 were tried. The screened hybrid is a single point on HSE06's structure. It is r²SCAN with a share of exact exchange that follows the sheet's calculated screening, from 5% at short range to 100% at long range. Spin–orbit coupling is only in the values that name it, which are single points with any moment along the normal. Each listed charge's lowest state in the main cell was tested by our DFT code's search for lower electronic states. A charged cell is corrected to a lone defect by our own form of the dielectric-slab correction (after Komsa and others, Phys. Rev. X 4, 031044), with r²SCAN+rVV10's static polarisabilities and the far atoms' potentials.", "lab_check_and_known_error": "This kind missed its lab check for levels, sites and ionisation energies, and passed it for the type of doping. The levels were measured by tunnelling in Mo and W dichalcogenides on substrates, while these sheets are free, and are themselves uncertain by 0.1 to 0.35 eV. With spin–orbit shifts added, HSE06's one-electron levels missed 21 measured depths by 0.30 eV on average (14% of the gap, against a mark of 10%), mostly by being shallower, and ordered 87% of clearly different pairs rightly. Its charge transition levels missed 12 by 0.29 eV (15%), the screened hybrid's by 0.27 (14%), and both ordered only 55% rightly. HSE06 had the measured type of doping in 24 of 26 cases, and the site, shape or spin in 10 of 14, some of them measured on thicker crystals, and two hosts' ionisation energies missed by 3% on average. Before doubtful measurements were set aside those were 25 of 29, 10 of 15 and, for three hosts, 6%. No formation energy was checked against a measurement. In r²SCAN+rVV10, and mostly in Mo and W dichalcogenides, a cell about twice as large moved formation energies and levels by 0.02 eV on average (under 1% of the mean energy or gap), though a shallow carrier's can move by 0.2. In that functional VASP repeated 49 formation energies to 0.02 eV on average (0.7% of their mean size), and 99 levels to under 0.01 eV (0.3% of the gap). In 59 cases from across this kind, a search with three times the starts found an HSE06 state that was over 0.1 eV lower (4% of a typical gap) at 10 of 195 charges, by up to 0.85 eV, though at none in a Mo or W dichalcogenide.", "definitions": "A defect counts as named while its guests stay near their sites and no other atom leaves its own by most of a bond. Other defects of the same atoms, such as swaps, weren't searched in full. Charge transition levels are thermodynamic, between the lowest shapes and spins found at each charge, and include the weakly screened energy of charging a sheet in vacuum. Of the band gaps, only the screened hybrid's and G₀W₀'s have that energy too, so a level just beyond another method's edge (a negative depth) can be inside a free sheet's gap. The screened hybrid's depths can be a few tenths of an eV too large, as its gap is mostly wider than G₀W₀'s and lacks spin–orbit coupling. A substrate or a dielectric would narrow the gap, and make donors and acceptors shallower. A carrier spreads over the cell if its mean weight on the outer half of the atoms is over 60% of that on all. A charge that is only such a carrier isn't counted, and a method that doesn't hold a charge has no value for its levels. A defect that is positive at mid-gap acts as a donor, and one that is negative as an acceptor, while a neutral one may still be a deep trap. There two charges are given where a level lies within 0.1 eV, and a neutral defect's spread carrier counts as given up. The screening length is 2π times the in-plane polarisability. One-electron levels are Kohn–Sham eigenvalues above that method's valence band, aligned by the far atoms with no charge correction. They're among the ten bands on either side of the last filled one, less those that spread over the cell. Without spin or spin–orbit coupling each holds two electrons. HSE06's solid reservoirs have r²SCAN+rVV10's cells, which are scaled to its own minimum unless they hold layers, chains or molecules. In a limit that is rich in one of the host's elements, the monolayer sets the other's, and no further compound is considered. A method in which the monolayer is unstable against its elements has no such limits. Heights count from the bent sheet, and nearest atoms are in Å from the defect's middle, with z along the normal. Moments are Hirshfeld's. A small v is a vacancy.", "notes": ["In HSE06 and r²SCAN+rVV10 neutral W_Mo–H_ad is metastable, since the same atoms are lower as another defect, which is described at the end. No barrier between them was calculated, and no other neutral value is of that form.", "At the charge +2, r²SCAN+rVV10 didn't hold a further hole at the defect.", "In r²SCAN+rVV10 the level to the charge -2 lies well inside the conduction band, and isn't listed."], "host_values": {"lattice_constants_Å": {"HSE06": [3.512], "r²SCAN+rVV10": [3.54], "rev-vdW-DF2": [3.538]}, "bonds_in_HSE06_Å": {"Mo–Te": [2.7]}, "band_gap_eV": {"HSE06": 1.57, "screened hybrid": 1.9, "r²SCAN+rVV10": 1.17, "rev-vdW-DF2": 1.11, "r²SCAN+rVV10 with spin–orbit coupling": 1.04, "G₀W₀ from r²SCAN, on HSE06's structure": 1.67}, "valence_band_from_the_vacuum_eV": {"HSE06": -5.22, "screened hybrid": -5.4, "r²SCAN+rVV10": -5.08, "rev-vdW-DF2": -5.08, "r²SCAN+rVV10 with spin–orbit coupling": -4.95}, "static_screening_length_in_r²SCAN+rVV10_Å": 67.6, "carriers_trapped_by_the_perfect_sheet": {"about": "In the same cells and methods, the sheet with no defect was searched for a pair of holes or of electrons that traps itself, from joined atoms and broken bonds, and in HSE06 for a single carrier, from a few distortions. A positive depth means that they are lower trapped than in the band, and a negative one that the state is metastable. No barrier to trapping was calculated, and none of this was checked against a measurement.", "states": [{"carriers": "an electron", "structure_in_HSE06": "No bond is made or broken. The largest moment is 0.78 μB, on Mo.", "transition": "(0/-1)", "below_the_conduction_band_eV": {"HSE06": -0.06, "screened hybrid": 0.02}}, {"carriers": "two electrons", "structure_in_HSE06": "No bond is made or broken. The largest moment is 0.80 μB, on Mo.", "transition": "(0/-2)", "below_the_conduction_band_eV": {"HSE06": -0.33, "screened hybrid": -0.24}}]}, "formation_energy_eV_per_formula_unit": {"HSE06": -1.0, "r²SCAN+rVV10": -0.66, "rev-vdW-DF2": -0.53}}, "formation_energy_when_neutral_eV": {"caution": "Some of these results are doubtful; see the notes after them.", "from bcc W, H₂ gas and bcc Mo": {"HSE06": 2.21, "r²SCAN+rVV10": 2.25, "rev-vdW-DF2": 2.17}, "on the two limits": "They are lower bounds, since a guest's own compounds with the host's elements may form first, which can raise them by several eV.", "Mo-rich, with W from bcc W and H from H₂ gas": {"HSE06": 2.21, "r²SCAN+rVV10": 2.25, "rev-vdW-DF2": 2.17}, "Te-rich, with W from bcc W and H from H₂ gas": {"HSE06": 1.21, "r²SCAN+rVV10": 1.59, "rev-vdW-DF2": 1.64}, "notes_on_the_results": {"caution": ["At the charge 0 the same atoms were 1.0 eV lower as another defect, in HSE06, which isn't counted."]}}, "energy_to_part_it_into_its_two_neutral_defects_eV": {"HSE06": 0.01, "r²SCAN+rVV10": 0.0, "rev-vdW-DF2": -0.01}, "charge_with_the_Fermi_level_at_mid_gap": {"HSE06": "+1", "screened hybrid": "+1", "r²SCAN+rVV10": "+1", "rev-vdW-DF2": "+1"}, "charges_stable_within_the_gap": {"HSE06": [1, 0, -1], "screened hybrid": [1, 0, -1]}, "charge_transition_levels": [{"transition": "(+1/0)", "caution": "Some of these results are doubtful; see the notes after them.", "from_the_vacuum_eV": {"HSE06": -4.32, "screened hybrid": -4.27, "r²SCAN+rVV10": -4.34, "rev-vdW-DF2": -4.38, "r²SCAN+rVV10 with spin–orbit coupling": -4.32}, "above_the_valence_band_eV": {"HSE06": 0.9, "screened hybrid": 1.13, "r²SCAN+rVV10": 0.73, "rev-vdW-DF2": 0.7, "r²SCAN+rVV10 with spin–orbit coupling": 0.62}, "below_the_conduction_band_eV": {"HSE06": 0.67, "screened hybrid": 0.77, "r²SCAN+rVV10": 0.44, "rev-vdW-DF2": 0.41, "r²SCAN+rVV10 with spin–orbit coupling": 0.42}, "notes_on_the_results": {"caution": ["At the charge +1 the same atoms were 0.9 eV lower as another defect, in r²SCAN+rVV10's rough search, which isn't counted. At the charge 0 the same atoms were 1.0 eV lower as another defect, in HSE06, which isn't counted."]}}, {"transition": "(0/-1)", "caution": "Some of these results are doubtful; see the notes after them.", "from_the_vacuum_eV": {"HSE06": -3.81, "screened hybrid": -3.91, "r²SCAN+rVV10": -3.91, "rev-vdW-DF2": -4.07, "r²SCAN+rVV10 with spin–orbit coupling": -3.89}, "above_the_valence_band_eV": {"HSE06": 1.4, "screened hybrid": 1.49, "r²SCAN+rVV10": 1.17, "rev-vdW-DF2": 1.01, "r²SCAN+rVV10 with spin–orbit coupling": 1.06}, "below_the_conduction_band_eV": {"HSE06": 0.17, "screened hybrid": 0.41, "r²SCAN+rVV10": 0.01, "rev-vdW-DF2": 0.09, "r²SCAN+rVV10 with spin–orbit coupling": -0.02}, "notes_on_the_results": {"caution": ["At the charge 0 the same atoms were 1.0 eV lower as another defect, in HSE06, which isn't counted."]}}], "agreement_of_the_methods": "HSE06, r²SCAN+rVV10 and rev-vdW-DF2 agree on the sign of the formation energy from the elements, and span 0.08 eV, or 4% of the largest. HSE06, screened hybrid, r²SCAN+rVV10 and rev-vdW-DF2 agree on its charge at mid-gap. From the vacuum, the 4 functionals' (+1/0) levels span 0.11 eV, or 7% of HSE06's gap. From the vacuum, the 4 functionals' (0/-1) levels span 0.26 eV, or 17% of HSE06's gap.", "states": [{"charge": 1, "method": "HSE06", "net_spin_μB": 0, "structure": "One W lies on a site of Mo, with 6 Te at 2.70 (×2) and 2.71 (×4) Å and 6 Mo at 3.50 (×3), 3.53 and 3.55 (×2) Å. One H lies 0.02 Å beyond the sheet's outer plane of atoms, in line with a site of Mo along the normal, with 1 Mo at 1.73 Å. The W and the H are 4.01 Å apart.", "Bader_charges_e": ["W +0.72", "H -0.21"], "one_electron_levels_in_the_gap_eV": {"HSE06": ["1.42: empty, 74% on Mo, 20% on Te"], "r²SCAN+rVV10 with spin–orbit coupling": ["0.91 (×2): empty"]}, "charge_correction_eV": 0.65, "nearest_atoms": ["W 0.91 -1.54 0.05", "H -0.91 1.54 1.87", "Mo -0.87 1.53 0.14", "Te -2.75 0.43 1.85", "Te -0.85 3.71 1.85", "Te 1.02 0.45 1.84", "Te 0.89 0.52 -1.70", "Te -0.86 -2.53 -1.76", "Te 2.66 -2.53 -1.77", "Te 2.69 -2.57 1.82", "Te -0.86 -2.56 1.83", "Mo 2.66 -4.57 0.01", "Mo -0.86 -4.56 0.02", "Mo 4.41 -1.51 0.02", "Mo -2.63 -1.54 0.05", "Mo 2.68 1.54 0.05", "Mo -4.40 1.53 0.05", "Mo -2.63 4.59 0.05", "Mo 0.92 4.59 0.04", "Te -4.40 3.57 1.83", "Te -2.61 0.52 -1.70", "Te -0.86 3.55 -1.70", "Te 2.68 3.57 1.83"], "next_states_found": [{"higher_by_eV": {"HSE06": 0.03}, "net_spin_μB": 0, "structure": "One W lies 0.08 Å along the normal from a site of Mo, with 1 H at 1.75 Å, 6 Te at 2.73 (×3) and 2.78 (×3) Å and 6 Mo at 3.54 Å. One H lies 1.83 Å along the normal from a site of Mo, with 1 W at 1.75 Å. The W and the H are 1.75 Å apart."}]}, {"charge": 0, "method": "HSE06", "net_spin_μB": 1, "structure": "One W lies on a site of Mo, with 6 Te at 2.71 Å and 6 Mo at 3.49 (×2), 3.52, 3.55, 3.59 and 3.63 Å. One H lies 0.03 Å beyond the sheet's outer plane of atoms, in line with a site of Mo along the normal, with 1 Mo at 1.72 Å and 1 Te at 2.02 Å. The W and the H are 4.08 Å apart.", "largest_moments_μB": ["Mo 0.72", "Mo 0.53", "Mo -0.25", "Mo -0.11", "Mo 0.10", "Mo -0.06", "Mo 0.05"], "Bader_charges_e": ["W +0.73", "H -0.22"], "one_electron_levels_in_the_gap_eV": {"HSE06": ["0.61: up, filled, 69% on Mo, 28% on Te", "0.11: down, filled, 70% on Mo, 27% on Te", "1.47: down, empty, 71% on Mo, 21% on Te, 6% on W"], "r²SCAN+rVV10 with spin–orbit coupling": ["0.69: filled"]}, "nearest_atoms": ["W 1.02 -1.51 0.05", "H -1.02 1.51 1.88", "Mo -0.91 1.51 0.16", "Te -2.72 0.41 1.91", "Te -0.70 3.71 1.83", "Te 1.12 0.56 1.79", "Te 1.00 0.61 -1.63", "Te -0.75 -2.48 -1.75", "Te 2.77 -2.48 -1.77", "Te 2.81 -2.51 1.82", "Te -0.74 -2.52 1.84", "Mo 2.79 -4.52 0.01", "Mo -0.75 -4.52 0.02", "Mo 4.54 -1.47 0.02", "Mo -2.53 -1.51 0.05", "Mo 2.95 1.56 0.03", "Mo -4.31 1.53 0.06", "Te -4.28 3.58 1.83", "Mo -2.51 4.61 0.06", "Te -2.55 0.52 -1.73", "Te -0.73 3.55 -1.67"], "next_states_found": [{"higher_by_eV": {"HSE06": 0.04}, "net_spin_μB": 1, "structure": "One W lies on a site of Mo, with 6 Te at 2.71 Å and 6 Mo at 3.50 (×2) and 3.53 (×4) Å. One H lies 1.24 Å beyond the sheet's outer plane of atoms, leaning from its nearest atom, with 1 Te at 1.74 Å. The W and the H are 4.02 Å apart."}]}, {"charge": -1, "method": "HSE06", "net_spin_μB": 0, "structure": "One W lies on a site of Mo, with 6 Te at 2.71 Å and 6 Mo at 3.51 (×5) and 3.53 Å. One H lies 1.18 Å beyond the sheet's outer plane of atoms, leaning from its nearest atom, with 1 Te at 1.86 Å. The W and the H are 3.84 Å apart.", "Bader_charges_e": ["W +0.72", "H -0.32"], "one_electron_levels_in_the_gap_eV": {"HSE06": ["0.71: filled, 56% on Mo, 32% on Te, 12% on H"], "r²SCAN+rVV10 with spin–orbit coupling": ["0.57 (×2): filled"]}, "charge_correction_eV": 0.65, "nearest_atoms": ["W 1.05 -0.61 0.03", "H -1.05 0.61 3.00", "Te -2.39 1.38 1.96", "Te 1.06 1.42 1.82", "Te -0.71 -1.63 1.82", "Te 1.03 1.43 -1.75", "Te -0.73 -1.61 -1.75", "Te 2.80 -1.62 -1.78", "Te 2.82 -1.63 1.81", "Mo -0.73 2.41 0.06", "Mo -2.46 -0.58 0.06", "Mo 2.80 -3.65 0.01", "Mo 4.56 -0.61 0.01", "Mo 2.82 2.44 0.00", "Mo -0.71 -3.66 0.00", "Te -0.72 4.48 1.80", "Te -4.24 -1.61 1.80"], "next_states_found": [{"higher_by_eV": {"HSE06": 0.02}, "net_spin_μB": 0, "structure": "One W lies on a site of Mo, with 6 Te at 2.71 (×4) and 2.73 (×2) Å and 6 Mo at 3.46, 3.53 (×3) and 3.54 (×2) Å. One H lies 1.18 Å beyond the sheet's outer plane of atoms, leaning from its nearest atom, with 1 Te at 1.87 Å. The W and the H are 3.49 Å apart."}, {"higher_by_eV": {"HSE06": 0.08}, "net_spin_μB": 0, "structure": "One W lies 0.18 Å along the normal and 0.22 Å sideways from a site of Mo, with 1 H at 1.69 Å, 6 Te at 2.71 (×2) and 2.76 (×4) Å and 4 Mo at 3.42 (×2) and 3.55 (×2) Å. One H lies 1.87 Å along the normal and 0.32 Å sideways from a site of Mo, with 1 W at 1.69 Å. The W and the H are 1.69 Å apart. Its moments are opposed (a broken-symmetry state), so this isn't a true gap between multiplets."}]}], "lowest_neutral_shapes_of_the_search": [{"method": "r²SCAN+rVV10, roughly, in the small cell", "above_the_lowest_eV": 0.0, "net_spin_μB": 1, "structure": "One W lies on a site of Mo, with 6 Te at 2.71 Å and 6 Mo at 3.48, 3.54 (×2), 3.57, 3.59 and 3.65 Å. One H lies 0.02 Å beyond the sheet's outer plane of atoms, with 1 Mo at 1.73 Å and 1 Te at 2.01 Å. The W and the H are 4.04 Å apart."}, {"method": "r²SCAN+rVV10, roughly, in the small cell", "above_the_lowest_eV": 0.04, "net_spin_μB": 1, "structure": "One W lies on a site of Mo, with 6 Te at 2.72 Å and 6 Mo at 3.54 (×3) and 3.56 (×3) Å. One H lies 1.25 Å beyond the sheet's outer plane of atoms, leaning from its nearest atom, with 1 Te at 1.77 Å. The W and the H are 4.04 Å apart."}, {"method": "r²SCAN+rVV10, roughly, in the small cell", "above_the_lowest_eV": 0.04, "net_spin_μB": 1, "structure": "One W lies 0.14 Å sideways from a site of Mo, with 6 Te at 2.71 (×4) and 2.74 (×2) Å and 5 Mo at 3.43, 3.45, 3.51, 3.61 and 3.64 Å. One H lies 0.02 Å beyond the sheet's outer plane of atoms, with 1 Mo at 1.73 Å and 1 Te at 2.01 Å. The W and the H are 4.35 Å apart."}, {"method": "r²SCAN+rVV10, roughly, in the small cell", "above_the_lowest_eV": 0.05, "net_spin_μB": 1, "structure": "One W lies on a site of Mo, with 6 Te at 2.72 (×4) and 2.74 (×2) Å and 6 Mo at 3.54 (×5) and 3.60 Å. One H lies 1.24 Å beyond the sheet's outer plane of atoms, leaning from its nearest atom, with 1 Te at 1.78 Å. The W and the H are 3.51 Å apart."}], "the_same_neutral_atoms_as_another_defect": {"lower_by_eV": {"HSE06": 1.01, "r²SCAN+rVV10": 0.95}, "method": "HSE06", "net_spin_μB": 1, "structure": "One W lies 0.15 Å sideways from a site of Mo, with 1 H at 1.87 Å, 6 Te at 2.71 (×4) and 2.76 (×2) Å and 5 Mo at 3.37, 3.42, 3.46, 3.55 and 3.67 Å. One H lies in the sheet's middle plane, bridging two atoms, with 1 W at 1.87 Å and 1 Mo at 1.88 Å. The W and the H are 1.87 Å apart."}, "run_times": ["r²SCAN+rVV10 single point in our DFT code (36 atoms): 14 s on 4 vCPUs (AMD EPYC).", "r²SCAN+rVV10 rough relaxations of the search, up to eight in turn, in our DFT code, 20 runs (37 atoms): 44 to 6,556 s each on 4 vCPUs (AMD EPYC, Intel Xeon).", "relaxations with a learned potential, and not DFT (37 atoms): 8 s on one shared H100.", "relaxations with the learned potential PET-MAD, and not DFT (37 atoms): 81 s on 16 vCPUs (AMD EPYC).", "r²SCAN+rVV10 single point in our DFT code, 5 runs (108 to 109 atoms): 46 to 137 s each on 16 vCPUs (AMD EPYC, Intel Xeon).", "r²SCAN+rVV10 relaxation in our DFT code, 20 runs (109 atoms): 88 to 2,643 s each on 16 vCPUs (AMD EPYC, Intel Xeon).", "HSE06 single point in our DFT code (108 atoms): 408 s on 16 vCPUs (AMD EPYC).", "HSE06 relaxation in our DFT code, 13 runs (109 atoms): 18 to 65 s each on one H100.", "r²SCAN+rVV10 search for a lower electronic state in our DFT code, 5 runs (109 atoms): 548 to 2,566 s each on 16 vCPUs (AMD EPYC, Intel Xeon).", "HSE06 search for a lower electronic state in our DFT code, 7 runs (109 atoms): 72 to 127 s each on one H100.", "screened hybrid single point in our DFT code (108 atoms): 43 s on one H200.", "screened hybrid single point with a search for a lower electronic state in our DFT code, 3 runs (109 atoms): 66 to 202 s each on one H100.", "rev-vdW-DF2 single point in our DFT code (108 atoms): 52 s on 16 vCPUs (AMD EPYC).", "rev-vdW-DF2 relaxation with a search for a lower electronic state in our DFT code, 3 runs (109 atoms): 193 to 1,142 s each on 16 vCPUs (Intel Xeon).", "r²SCAN+rVV10 spin–orbit single point in our DFT code (108 atoms): 17 s on one H100.", "r²SCAN+rVV10 spin–orbit single point with a search for a lower electronic state in our DFT code, 3 runs (109 atoms): 29 to 91 s each on one H100.", "r²SCAN+rVV10 search for a lower electronic state in our DFT code, in which at least one calculation stopped for want of memory, 2 runs (109 atoms): 267 to 614 s each on 16 vCPUs (AMD EPYC, Intel Xeon).", "r²SCAN+rVV10 search for a lower electronic state in our DFT code, 2 runs (109 atoms): 34 to 35 s each on one H100."]}